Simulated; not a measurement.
{"formula": "SrGa2GeO6", "space_group": "C2/c", "property": "lattice thermal conductivity", "of": {"temperature_K": 300}, "method": {"name": "harmonic phonons by finite displacements in r²SCAN", "program": "Our DFT code for the forces and phonopy 4.13 for the interpolation, with our own scripts for the force constants and sums", "known_error": "In our tests of r²SCAN, 11 of 136 crystals with a measured structure had an imaginary mode, and in 7 crystals whose lowest mode was at 20i to 73i cm⁻¹, VASP's lay within 9 cm⁻¹ of it."}, "notes": ["The remaining notes are on the crystal's structure and ground state.", "The gap in r²SCAN is typically 20 to 30% too narrow, by our tests."], "caution": "Some of these results are doubtful; see the notes after them.", "values": {"conductivity_W_per_m_K": null}, "structure": {"cell": {"a": 11.063, "b": 9.209, "c": 6.373, "beta": 119.35}, "sites": [["Sr", "4e", 0, 0.1897, 0.25], ["Ga", "8f", 0.2007, 0.4432, 0.1574], ["Ge", "4e", 0, 0.8164, 0.25], ["O", "8f", 0.1065, 0.0767, 0.6799], ["O", "8f", 0.1064, 0.2736, 0.0155], ["O", "8f", 0.1655, 0.4298, 0.4138]], "relaxed_in": "r²SCAN", "starting_structure": "a calculated one from the Alexandria database"}, "ground_state": {"method": "r²SCAN", "program": "our DFT code", "energy_above_hull_meV_per_atom": 84, "magnetic_order": "none"}, "notes_on_the_results": {"notes": ["No conductivity was calculated, since the Boltzmann equation needs every phonon to be real.", "There are imaginary modes at 2 of the 6 wavevectors that were calculated. The lowest calculated mode is 36i cm⁻¹ at Γ. It has 53% of its kinetic energy on Sr and 34% on O. Sr moves furthest. So the crystal would distort at 0 K, unless zero-point motion prevents it. Heat can make such a structure stable, which harmonic phonons can't show."]}, "run_times": {"this_property": ["Our DFT code, r²SCAN single point, 142 runs: from 9 s (20 atoms, 64 k-points) to 38 s (40 atoms, 32 k-points) on 16 vCPUs, summing to 48 min.", "Our DFT code, r²SCAN DFPT permittivity and Born charges with their ground state (20 atoms, 32 k-points, further k-points of its own for the field's response): 22 s on 16 vCPUs (AMD EPYC).", "phonopy, phonon spectrum and thermal properties from given force constants (20 atoms): 6 s on 4 vCPUs (AMD EPYC).", "phonopy, phonon density of states from given force constants (20 atoms): 3 s on 4 vCPUs (AMD EPYC).", "Together these used 13 vCPU-hours."]}}